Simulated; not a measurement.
{"series": "The intrinsic stacking fault on (1 1 1) in zinc-blende AlSb, by free carriers", "what_changes": "the free carriers", "about": "These values are gathered from the members' own records, and the series may have further members that aren't given here. A pair of members is compared in the methods that have both. The methods disagree on it if two put it in opposite orders, each by more than any stated margin, and it's otherwise too close to tell if one is within that margin. Signs are counted likewise. A percentage is null where the mean size is within the margin. Agreement between methods doesn't show that they're right.", "quantities": [{"quantity": "the fault's energy, in mJ/m²", "methods_and_checks": [{"for": ["10×10²⁰ free electrons per cm³", "2×10²⁰ free electrons per cm³", "2×10²⁰ free holes per cm³", "10×10²⁰ free holes per cm³"], "about": "r²SCAN relaxed a member in the DFT code, with plane waves and PAW, and any other functional is a single point on that structure, scaled to its own volume but for HSE06 and TASK. The carriers have a uniform background of opposite charge in place of dopants, in the neutral crystal's lattice. The smearing weakens their binding, and a deep level can draw only on the carriers of this short cell. Against measured intrinsic, I2 and single Shockley faults in 20 semiconductors, the median error was 10% (6 mJ/m²) in r²SCAN, 11% in HSE06, 18% in PBEsol and 29% in LDA. r²SCAN missed by a factor of 1.7 to 4.6 in ZnO, where it was low, and in GaN, InN, BeO, ZnS and ZnSe, where it was high. Other stackings' energies weren't checked. The effect of strain or of carriers hasn't been checked against measurements."}, {"for": ["none"], "about": "r²SCAN relaxed a member in the DFT code, with plane waves and PAW, and any other functional is a single point on that structure, scaled to its own volume but for HSE06 and TASK. Against measured intrinsic, I2 and single Shockley faults in 20 semiconductors, the median error was 10% (6 mJ/m²) in r²SCAN, 11% in HSE06, 18% in PBEsol and 29% in LDA. r²SCAN missed by a factor of 1.7 to 4.6 in ZnO, where it was low, and in GaN, InN, BeO, ZnS and ZnSe, where it was high. Other stackings' energies weren't checked."}], "members": [{"member": "10×10²⁰ free electrons per cm³", "note": "In HSE06 the DFT code warned of excitonic_instability. That is a numerical caution on a cell with little or no gap, and not a finding.", "r2SCAN": 21.0, "HSE06": 18.3, "PBEsol": 14.4, "LDA": 16.1}, {"member": "2×10²⁰ free electrons per cm³", "r2SCAN": 28.0, "HSE06": 25.6, "PBEsol": 21.0, "LDA": 22.4}, {"member": "none", "r2SCAN": 29.4, "HSE06": 27.4, "PBEsol": 22.2, "LDA": 23.5}, {"member": "2×10²⁰ free holes per cm³", "r2SCAN": 28.1, "HSE06": 26.1, "PBEsol": 21.0, "LDA": 22.2}, {"member": "10×10²⁰ free holes per cm³", "note": "In HSE06 the DFT code warned of excitonic_instability. That is a numerical caution on a cell with little or no gap, and not a finding.", "r2SCAN": 25.6, "HSE06": 23.0, "PBEsol": 18.6, "LDA": 19.9}], "agreement": {"margin": 2.0, "all methods": {"on_each_member's_sign": {"agree": 5, "disagree": 0}, "on_each_pair's_order": {"agree": 7, "disagree": 0, "too_close_to_tell": 3}}, "HSE06 against r2SCAN": {"on_each_member's_sign": {"agree": 5, "disagree": 0}, "on_each_pair's_order": {"agree": 7, "disagree": 0, "too_close_to_tell": 3}, "mean_difference": -2.34, "mean_absolute_difference_as_percent_of_the_mean_size": 8.9, "mean_absolute_difference_in_changes_between_members_as_percent_of_their_mean_size": 10.4}, "PBEsol against r2SCAN": {"on_each_member's_sign": {"agree": 5, "disagree": 0}, "on_each_pair's_order": {"agree": 7, "disagree": 0, "too_close_to_tell": 3}, "mean_difference": -6.98, "mean_absolute_difference_as_percent_of_the_mean_size": 26.4, "mean_absolute_difference_in_changes_between_members_as_percent_of_their_mean_size": 6.7}, "LDA against r2SCAN": {"on_each_member's_sign": {"agree": 5, "disagree": 0}, "on_each_pair's_order": {"agree": 7, "disagree": 0, "too_close_to_tell": 3}, "mean_difference": -5.6, "mean_absolute_difference_as_percent_of_the_mean_size": 21.2, "mean_absolute_difference_in_changes_between_members_as_percent_of_their_mean_size": 11.9}}}]}